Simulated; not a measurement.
{"formula": "Fe3B7O13I", "space_group": "F-43c", "property": "electric field gradients and quadrupole couplings", "method": {"name": "r²SCAN+U (U = 2.5 eV on Fe)", "program": "dft", "known_error": "In our tests on 74 crystals, none a known magnet or with a U, 83 quadrupole couplings lay typically 10% from the measured ones, but small ones can be far off, and in four salts with nearly degenerate d orbitals Fe's Mössbauer splittings were mostly 1.6 to 3 times too large."}, "notes": ["The gradients are for atoms at rest. Vzz is the tensor's principal value of largest size. A coupling is the size of eQVzz/h, for the isotope's tabulated quadrupole moment Q (Stone, IAEA, INDC(NDS)-0833, 2021). A site's number counts its element's sites in the structure's order.", "Spin–orbit coupling is left out, which can move the gradients at and beside I. In our tests it moved some heavy elements' by next to nothing, and Bi's in Bi₂Se₃ by over half.", "The remaining notes are on the crystal's structure and ground state.", "A real form can lie above another if it is made at high pressure or temperature. DFT can also misrank two forms, as r²SCAN puts rutile above anatase, and hcp Co above bcc.", "In our tests on oxides, the gap in r²SCAN with a U missed measured ones by 0.5 eV on average, and was about as often too wide as too narrow.", "r²SCAN+U can choose the wrong magnetic order, or give one to a crystal that really has none."], "caution": "Some of these results are doubtful; see the notes after them.", "structure": {"cell": {"a": 12.215}, "sites": [["Fe", "24c", 0, 0.25, 0.25], ["B", "24d", 0.25, 0, 0], ["B", "32e", 0.0797, 0.0797, 0.0797], ["O", "8a", 0, 0, 0], ["O", "96h", 0.0202, 0.0953, 0.1796], ["I", "8b", 0.25, 0.25, 0.25]], "relaxed_in": "r²SCAN+U (U = 2.5 eV on Fe)", "starting_structure": "a calculated one from the Materials Project"}, "values": {"sites": {"Fe": {"Vzz_1e21_V_per_m2": 16.1, "asymmetry": 0.88}, "B1": {"Vzz_1e21_V_per_m2": 0.182, "asymmetry": 0.85, "Vzz_axis": "at 90° to its shortest bond (to O)", "isotope": "11B", "quadrupole_coupling_size_MHz": 0.179, "highest_NQR_line_MHz": 0.1}, "B2": {"Vzz_1e21_V_per_m2": 1.36, "asymmetry": 0.0, "Vzz_axis": "along ⟨111⟩", "isotope": "11B", "quadrupole_coupling_size_MHz": 1.33, "highest_NQR_line_MHz": 0.666}, "O1": {"Vzz_1e21_V_per_m2": 0.0}, "O2": {"Vzz_1e21_V_per_m2": -9.75, "asymmetry": 0.69, "isotope": "17O", "quadrupole_coupling_size_MHz": 6.03, "highest_NQR_line_MHz": 1.68}, "I": {"Vzz_1e21_V_per_m2": -0.67, "asymmetry": 0.0, "isotope": "127I", "quadrupole_coupling_size_MHz": 11.1, "highest_NQR_line_MHz": 3.34}}}, "ground_state": {"method": "r²SCAN+U", "program": "dft", "energy_above_hull_meV_per_atom": 6, "magnetic_order": "antiferromagnetic"}, "notes_on_the_results": {"notes": ["By Löwdin's projections, B1's p orbital along the axis of Vzz holds 0.59 electrons, and the two across it 0.59 each on average; B2's p orbital along the axis of Vzz holds 0.56 electrons, and the two across it 0.59 each on average. These counts move charge from anions to cations, so they compare only between sites with like neighbours, and to about 0.03 electron. In our tests an imbalance of under 0.2 electron followed the gradient poorly.", "The gradients are those of the magnetic state, whose order, uneven filling of the orbitals or slight distortion can give a site a gradient or an asymmetry that the structure's symmetry forbids. Where it makes a site's atoms differ, the largest is given. Vzz runs from −0.67 to −0.56 at I. An NQR line leaves out the hyperfine field of that order, which would split it.", "Where the asymmetry is near 1, Vzz's sign and axis say little.", "The remaining notes are on the crystal's structure and ground state.", "The crystal lies 6 meV per atom above another structure of this formula, one from the Materials Project in space group R3c.", "The electrons with a U may settle in several states, and this is the lowest that a search found in this cell."]}, "run_times": {"this_property": ["r²SCAN+U single point with electric field gradients (48 atoms, 5×5×5 k-mesh, spin-polarised): 2.1 min on 16 vCPUs (AMD EPYC).", "r²SCAN+U single point (48 atoms, 5×5×5 k-mesh, spin-polarised): 2.9 min on 16 vCPUs (AMD EPYC).", "Together these used 81 vCPU-minutes."]}}